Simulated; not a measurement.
{"what": "Modifying a surface, as before an etch: H replaced by Br, on diamond(100)-(2×1), with one H on each dimer atom", "coverage": "4 exchanges in the cell, which is 4.0 per nm², or 1/4 for each (1×1) cell of the unreconstructed face", "series": "The coverage changes, through 1, 4, 8, 12 and 16 in the cell.", "method": "Plane-wave PAW DFT in our DFT code, with a smooth cutoff centred on 570 eV, a Γ-centred 3×3 mesh, a dipole correction, and Gaussian smearing of 0.02 eV, extrapolated to zero. Slabs and gases were relaxed in r²SCAN+rVV10. RPBE, rev-vdW-DF2 and HSE06 are single points on the r²SCAN+rVV10 structures and lattice, and of those only rev-vdW-DF2 has dispersion. The cell keeps the untreated lattice, so a modified layer can be strained. Energies have no zero-point, thermal or spin–orbit terms, and none is a barrier. Each slab's energy had a search for lower electronic states, spin-polarised ones included (a lighter one in HSE06). Each gas is the lowest of a few shapes, in each functional's own lowest spin, which needn't be the measured ground state.", "starting_surface": "C₁₂₈H₃₂, over 101.2 Å². The slab was cut from the bulk crystal, with 8 atomic layers and a back of H-ended dimers. The lowest 3 layers and their H are held.", "search": "Basin hopping with short anneals, on the learned potentials PET-MAD-XS and PET-MAD-S (1.6), which have no spin, tried 6,945 structures, with the added atoms on the surface, in its bonds and beneath it. The lowest structures at a lower coverage (repeated at other sites) and with other added elements were also tried here, first on a learned potential. The surface's own atoms could move, but none was added or lost beyond the exchange, which fixes only the net composition. A structure didn't count if a molecule had come off (but for a hydride that hydrogen bonds hold), if two like added atoms had bonded, if one lay among the held atoms, or if it stood over 6 Å above the starting top. DFT calculated 16 of them and relaxed 13, with PET-MAD-S choosing the optimiser's steps. The lowest in this cell needn't be the real surface's form, nor one that it can reach.", "known_errors": "This kind's check against measurements passed for structures, and missed for energies and levels. In r²SCAN+rVV10, 25 bond lengths of adatoms on metals, Si and Ge were off by a mean 1.3% (0.03 Å), and the commonest site was right in all 30 layers, though for I on Ni(100) the lowest structure was a rebuilt one, and not the measured overlayer. It overbound H, O, Cl and I on metals by a mean 12% of the bond to the free atom (0.41 eV in 14 cases, against a mark of 8%), and by 28% in the four with a halogen. On those 14, rev-vdW-DF2 erred by 12% and RPBE by 5%. They take the lowest calculated coverage, which can be below the measured one. In r²SCAN+rVV10, eight changes of a work function, ionisation energy or electron affinity were off by a mean 38% (0.51 eV, against a mark of 25%), and 11 of 12 measured signs were right. The largest error was 87% (2.6 eV), for O on diamond, where the search found a rebuilt layer that the real surface needn't have. No binding energy was checked on a semiconductor. Against nine measured enthalpies of reactions among main-group gases, the bare electronic energies were off by a mean 2% (0.16 eV) in r²SCAN+rVV10, 8% in RPBE, 5% in rev-vdW-DF2 and 2% in HSE06. Against four of tungsten's fluorides, which also lack spin–orbit coupling, r²SCAN+rVV10 overbound by a mean 7% (0.9 eV). Removal energies haven't been checked against measurements, and aren't etch rates. They can jump by several eV between coverages, with how well the hole heals. Of about 1,600 whose remaining atoms another calculation also reached, a fifth were over 10% lower with the rest in its lowest known form. RPBE's removal energies can be far below the others'. In one test each on Si, TiN and HfO₂, relaxing the slabs in RPBE at its own volume raised them by 1, 5 and 19% (up to 0.65 eV), which closed under a fifth of that difference. A second search, twice as hard and from another seed, ended over 0.05 eV a cell above or below the first in 3 of 78 plain overlayers, and in 33 of 76 rebuilt layers. Those 33 differed by a median 3% of the mean reaction energy (0.04 eV), and four by over 10%. On the same structures and one k-point, VASP differed from our DFT code by a mean 0.7% in both 173 reaction energies (0.01 eV) and 100 removal energies (0.03 eV).", "lowest_structure_in_r²SCAN+rVV10": "The added atoms lie on the surface, and break none of its back bonds.", "reaction_energies_eV (negative is downhill)": [{"reaction": "H(surface) + HBr(g) → Br(surface) + H₂(g)", "mean_from_the_starting_surface": {"r²SCAN+rVV10": 0.56, "RPBE": 0.98, "rev-vdW-DF2": 0.51, "HSE06": 0.9}, "methods_on_its_sign": "they agree", "mean_from_1_to_4_in_the_cell": {"r²SCAN+rVV10": 0.57, "RPBE": 1.0, "rev-vdW-DF2": 0.52, "HSE06": 0.91}}, {"reaction": "H(surface) + 1/2 Br₂(g) → Br(surface) + 1/2 H₂(g)", "mean_from_the_starting_surface": {"r²SCAN+rVV10": 0.04, "RPBE": 0.5, "rev-vdW-DF2": 0.06, "HSE06": 0.35}, "methods_on_its_sign": "they agree"}], "taking_off_an_atom": {"about": "The energy to take one atom of the surface into the gas, alone or with ligands from within 5 Å. PET-MAD-S ranked up to 12 unlike atoms that have enough within that reach, mostly with only their own and the nearest others, and DFT relaxed what the easiest of those left behind. That had no further search, so each value is an upper bound on its reaction's energy in this cell. A lone atom was taken from a modified site. Bonds and moves are net changes, since a like atom can drop into the hole. Only these products were tried.", "from_this_surface": [{"leaves_as": "CBr(g)", "its_unpaired_electrons_in_r²SCAN+rVV10": 1, "energy_eV": {"r²SCAN+rVV10": 9.39, "RPBE": 8.12, "rev-vdW-DF2": 9.33, "HSE06": 9.55}, "methods_on_the_sign": "they agree", "bonds_cut": {"C–C": 3}, "its_ligands": "It had 1 of its 1 ligand already.", "atoms_tried": 6, "largest_move_of_the_rest_Å": 0.43}, {"leaves_as": "CBr₂(g)", "its_unpaired_electrons_in_r²SCAN+rVV10": 0, "energy_eV": {"r²SCAN+rVV10": 9.8, "RPBE": 8.19, "rev-vdW-DF2": 9.77, "HSE06": 9.63}, "methods_on_the_sign": "they agree", "bonds_cut": {"C–C": 3, "C–H": 1, "C–Br": 2}, "net_bonds_gained_by_the_rest": {"C–H": 1}, "its_ligands": "It had none of its 2 ligands, and took 2 from other atoms.", "atoms_tried": 5, "largest_move_of_the_rest_Å": 1.22}, {"leaves_as": "CBr₄(g)", "its_unpaired_electrons_in_r²SCAN+rVV10": 0, "energy_eV": {"r²SCAN+rVV10": 12.44, "RPBE": 10.53, "rev-vdW-DF2": 12.96, "HSE06": 12.0}, "methods_on_the_sign": "they agree", "bonds_cut": {"C–C": 3, "C–H": 1, "C–Br": 4}, "net_bonds_gained_by_the_rest": {"C–H": 1}, "its_ligands": "It had none of its 4 ligands, and took 4 from other atoms.", "atoms_tried": 1, "largest_move_of_the_rest_Å": 1.24}], "from_the_starting_surface": [{"leaves_as": "CH(g)", "its_unpaired_electrons_in_r²SCAN+rVV10": 1, "energy_eV": {"r²SCAN+rVV10": 10.74, "RPBE": 10.02, "rev-vdW-DF2": 10.79, "HSE06": 11.13}, "methods_on_the_sign": "they agree", "bonds_cut": {"C–C": 3}, "its_ligands": "It had 1 of its 1 ligand already.", "atoms_tried": 3, "largest_move_of_the_rest_Å": 0.38}]}, "the_modified_layer": {"about": "All in r²SCAN+rVV10, as means over each group. For the surface's own atoms, two numbers are the values before and after the modification. Bonds are judged by distance. A back bond joins two of the starting surface's atoms, other than H and terminal groups, and counts as broken once it's 25% longer or another atom has gone into it. ICOHP (more negative for a stronger covalent bond, and not a bond energy) and the bond order ICOBI come from our DFT code's own, still provisional projection, and compare only between bonds of the same elements. Bader's charges are left out where their basins are in doubt. Löwdin's depend on the projection, and show only trends.", "added_atoms": [{"atoms": "4 Br, bonded to 1 C", "height_over_those_Å": 1.9, "Bader_charge_e": -0.18, "Löwdin_charge_e": -0.06, "Br–C": {"length_Å": 1.991, "ICOHP_eV": -6.2, "ICOBI": 0.91}}], "lowest_and_highest_added_atom_over_the_starting_top_Å": [0.87, 0.87], "mean_distance_to_the_nearest_like_added_atom_Å": {"Br": 5.03}, "the_surface's_atoms": [{"atoms": "4 C, bonded to 1 Br of the added atoms", "rise_Å": -0.01, "Bader_charge_e": [0.01, -0.02], "change_of_Löwdin_charge_e": 0.15, "back_bonds_an_atom": {"before": 3.0, "kept": 3.0}, "kept_back_bonds": {"to": "C", "length_Å": [1.566, 1.561], "ICOHP_eV": [-10.07, -10.29], "ICOBI": [0.961, 0.958]}}], "broken_back_bonds_in_the_cell": 0}, "levels_eV": {"about": "The edges are the highest filled and lowest empty levels on the mesh, from the vacuum over the top face. The whole slab's are often states of its untreated back, so the upper half's take only levels with a third or more of their weight above about the starting slab's middle, and can jump by 1 eV or more as a level crosses that share. They are a thin slab's, which may be surface states, and aren't the bulk's ionisation energy or electron affinity.", "edges": {"r²SCAN+rVV10": {"before": {"whole_slab": [-4.39, -0.44], "upper_half": [-4.39, -0.44]}, "after": {"whole_slab": [-5.9, -1.95], "upper_half": [-5.9, -1.67]}}, "HSE06": {"before": {"whole_slab": [-4.87, -0.55], "upper_half": [-4.87, -0.55]}, "after": {"whole_slab": [-6.37, -2.07], "upper_half": [-6.37, -1.34]}}}, "rise_of_the_vacuum_level_over_the_held_atoms'_potential": {"r²SCAN+rVV10": 1.51, "RPBE": 1.44, "rev-vdW-DF2": 1.39, "HSE06": 1.52}}, "other_structures": {"others_that_r²SCAN+rVV10_relaxed_to_within_0.01_to_0.2_eV_a_cell": 4}, "structure": {"about": "Relaxed in r²SCAN+rVV10, in Cartesian Å, and without its 80 deepest atoms.", "cell": [[10.062, 0.0, 0.0], [0.0, 10.062, 0.0], [0.0, 0.0, 28.0]], "added": ["Br 5.03 8.95 11.00", "Br 5.03 3.92 11.00", "Br 0.00 3.92 11.00", "Br 0.00 8.95 11.00"], "others": ["H 7.55 3.75 10.12", "H 2.52 3.75 10.12", "H 2.52 8.78 10.12", "H 7.55 8.78 10.12", "H 7.55 6.32 10.11", "H 2.52 6.32 10.11", "H 7.55 1.28 10.11", "H 2.52 1.28 10.11", "H 5.03 6.33 10.09", "H 0.00 6.33 10.09", "H 5.03 1.30 10.09", "H 0.00 1.30 10.09", "C 7.55 8.37 9.12", "C 7.55 3.34 9.12", "C 2.52 8.37 9.12", "C 2.52 3.34 9.12", "C 5.03 8.35 9.11", "C 5.03 3.32 9.11", "C 0.00 3.32 9.11", "C 0.00 8.35 9.11", "C 7.55 6.75 9.10", "C 2.52 6.75 9.10", "C 7.55 1.72 9.10", "C 2.52 1.72 9.10", "C 5.03 6.74 9.09", "C 0.00 1.71 9.09", "C 0.00 6.74 9.09", "C 5.03 1.71 9.09", "C 6.29 3.71 8.32", "C 8.80 3.71 8.32", "C 3.77 3.71 8.32", "C 6.29 8.74 8.32", "C 8.80 8.74 8.32", "C 1.26 3.71 8.32", "C 3.77 8.74 8.32", "C 1.26 8.74 8.32", "C 6.29 6.40 8.29", "C 3.77 6.40 8.29", "C 6.29 1.37 8.29", "C 8.80 6.40 8.29", "C 1.26 6.40 8.29", "C 3.77 1.37 8.29", "C 8.80 1.37 8.29", "C 1.26 1.37 8.29", "C 6.29 5.04 7.50", "C 3.77 5.04 7.50", "C 8.80 5.04 7.50", "C 1.26 5.04 7.50", "C 6.29 0.01 7.49", "C 3.77 0.01 7.49", "C 8.80 0.01 7.49", "C 1.26 0.01 7.49", "C 6.29 7.59 7.31", "C 3.78 7.59 7.31", "C 6.29 2.56 7.31", "C 8.81 7.59 7.31", "C 3.78 2.56 7.31", "C 8.81 2.56 7.31", "C 1.25 7.59 7.31", "C 1.25 2.56 7.31", "C 7.55 5.04 6.57", "C 2.52 5.04 6.57", "C 7.55 0.01 6.57", "C 2.52 0.01 6.57", "C 5.03 5.04 6.57", "C 5.03 0.01 6.57", "C 0.00 5.04 6.57", "C 0.00 0.01 6.57", "C 7.55 7.59 6.46", "C 7.55 2.56 6.46", "C 2.52 7.59 6.46", "C 2.52 2.56 6.46", "C 5.03 7.59 6.45", "C 5.03 2.56 6.45", "C 0.00 7.59 6.45", "C 0.00 2.56 6.45"]}, "run_times": ["r²SCAN+rVV10 relaxation of the starting surface in our DFT code, with other functionals' single points (160 atoms): 915 s on 16 vCPUs (Intel Xeon).", "r²SCAN+rVV10 relaxations of a gas in our DFT code, with other functionals' single points, 7 runs (2 to 5 atoms): 29 to 1,543 s each on 8 vCPUs (AMD EPYC, AMD EPYC 9755).", "relaxations with the treatment undone, on the learned potential PET-MAD-S (1.6): 187 s on 16 vCPUs (Intel Xeon 6975P-C).", "r²SCAN+rVV10 relaxations of the surfaces that products leave behind, in our DFT code, with other functionals' single points, 3 runs (158 atoms): 2,432 to 16,997 s each on 16 vCPUs (AMD EPYC 9755, Intel Xeon).", "HSE06 single points in our DFT code, from r²SCAN+rVV10's states, 2 runs (157 to 158 atoms): 101 to 137 s each on one H100.", "a look for atoms to remove, on the learned potential PET-MAD-S (1.6): 74 s on 16 vCPUs (Intel Xeon).", "basin hopping on the learned potentials PET-MAD-XS and PET-MAD-S (1.6), 2 runs (160 atoms): 2,480 to 3,248 s each on 16 vCPUs (AMD EPYC).", "r²SCAN+rVV10 relaxations of a coverage's candidates in our DFT code, with other functionals' single points (160 atoms): 2,746 s on 16 vCPUs (Intel Xeon 6975P-C).", "relaxations with a learned potential, and not DFT, 3 runs (160 atoms): 1 to 2 s each on one shared H100."]}